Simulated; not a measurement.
{"formula": "Hg2AlSbCl4", "space_group": "Pbcn", "property": "orbital make-up of the electronic states", "method": {"name": "r²SCAN+rVV10, with Löwdin's projections of the states", "program": "our DFT code", "known_error": "In our tests on 61 crystals, our DFT code and VASP agreed within 0.05 eV on a centre and 1 point on a share nine times in ten, but another choice of orbitals often changes a share by 10 to 60% of itself, and typically moves a centre by 0.1 eV, or by 0.3 for an early metal's d and 0.7 for a metal's p."}, "notes": ["Our DFT code projects the states on free atoms' orbitals, made orthogonal by Löwdin's method, and our own script averages over energy, so counts and shares are approximate.", "A shell's centre is the mean energy of the middle 80% of its filled states, over all its element's atoms, and its marks are the means around their 10% and 90% points. Its count includes its share of the bonds, so a formally empty shell has one too.", "Energies are from the valence-band top, and states are counted down to −17 eV. A shell may have gaps between its marks, so its centre is a mean and needn't be a level. Weight in a distant band can pull a mark far out, and the centre too.", "The shares of the highest filled and the lowest empty state are means over any states that are degenerate with them. Those within 0.3 eV can differ, since a flatter band nearby can outweigh that state.", "These states are calculated without spin–orbit coupling, which would split Hg 5d and Sb 5p.", "The remaining notes are on the crystal's structure and ground state.", "The gap of a halide in r²SCAN+rVV10 is typically 25 to 35% too narrow, by our tests."], "caution": "Some of these results are doubtful; see the notes after them.", "values": {"filled_shells": {"Hg 5d": {"electrons_per_atom": 9.9, "centre_eV": -5.75, "lower_mark_eV": -6.4, "upper_mark_eV": -5.2}, "Al 3p": {"electrons_per_atom": 1.5, "centre_eV": null, "lower_mark_eV": null, "upper_mark_eV": -2.5}, "Sb 5s": {"electrons_per_atom": 1.8, "centre_eV": -8.45, "lower_mark_eV": -9.7, "upper_mark_eV": -3.9}, "Sb 5p": {"electrons_per_atom": 3.8, "centre_eV": -1.45, "lower_mark_eV": -5.5, "upper_mark_eV": -0.1}, "Cl 3p": {"electrons_per_atom": 5.5, "centre_eV": -2.32, "lower_mark_eV": -4.3, "upper_mark_eV": -1.1}}, "shares_within_0.3_eV_of_the_valence_band_top_percent": {"Sb 5p": 82, "Cl 3p": 11, "Hg 5d": 2, "the rest": 5}, "shares_within_0.3_eV_of_the_conduction_band_bottom_percent": {"Sb 5s": 26, "Sb 5p": 9, "Hg 5d": 3, "Cl 3p": 2, "the rest": 59}, "shares_of_the_highest_filled_state_percent": {"Sb 5p": 79, "Cl 3p": 12, "Hg 5d": 3, "the rest": 5}, "shares_of_the_lowest_empty_state_percent": {"Sb 5s": 30, "Hg 5d": 3, "Sb 5p": 1, "Cl 3p": 1, "the rest": 65}}, "structure": {"cell": {"a": 11.868, "b": 8.846, "c": 17.625}, "sites": [["Hg", "4a", 0, 0, 0], ["Hg", "4c", 0, 0.0466, 0.25], ["Hg", "8d", 0.2277, 0.3444, 0.1236], ["Al", "8d", 0.1063, 0.4068, 0.8743], ["Sb", "8d", 0.1237, 0.0739, 0.1235], ["Cl", "8d", 0.0416, 0.3377, 0.5633], ["Cl", "8d", 0.0805, 0.3694, 0.3342], ["Cl", "8d", 0.1406, 0.2559, 0.7815], ["Cl", "8d", 0.2504, 0.3952, 0.9479]], "relaxed_in": "r²SCAN+rVV10", "starting_structure": "a measured one from the Crystallography Open Database"}, "ground_state": {"method": "r²SCAN+rVV10", "program": "our DFT code", "energy_above_hull_meV_per_atom": 0, "magnetic_order": "none"}, "notes_on_the_results": {"notes": ["Part of Al 3p lies far down, among the s bands, which pull its lower mark down to −14.7 eV, and can pull its centre too, which comes out at −8.17 eV, so neither is given as a value.", "The rest of the states lies in shells that aren't named, such as most elements' outer s, or in no orbital, as between the atoms. At the conduction-band bottom it is so large that the named shells are a poor description. Most metals' empty p shells aren't projected on, so their neighbours' counts and shares take in part of that weight."]}, "run_times": {"this_property": ["Our DFT code, r²SCAN+rVV10 single point with density of states (64 atoms, 3×3×3 k-mesh, 140-point k-mesh for the density of states): 12 min on 16 vCPUs (Intel Xeon)."]}}